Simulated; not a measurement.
{"formula": "Sn4PoSe3", "space_group": "Pm", "property": "orbital make-up of the electronic states", "method": {"name": "r²SCAN+rVV10, with Löwdin's projections of the states", "program": "our DFT code", "known_error": "In our tests on 61 crystals, our DFT code and VASP agreed within 0.05 eV on a centre and 1 point on a share nine times in ten, but another choice of orbitals often changes a share by 10 to 60% of itself, and typically moves a centre by 0.1 eV, or by 0.3 for an early metal's d and 0.7 for a metal's p."}, "notes": ["Our DFT code projects the states on free atoms' orbitals, made orthogonal by Löwdin's method, and our own script averages over energy, so counts and shares are approximate.", "A shell's centre is the mean energy of the middle 80% of its filled states, over all its element's atoms, and its marks are the means around their 10% and 90% points. Its count includes its share of the bonds, so a formally empty shell has one too.", "Energies are from the valence-band top, and states are counted down to −17 eV. A shell may have gaps between its marks, so its centre is a mean and needn't be a level. Weight in a distant band can pull a mark far out, and the centre too.", "The shares of the highest filled and the lowest empty state are means over any states that are degenerate with them. Those within 0.3 eV can differ, since a flatter band nearby can outweigh that state.", "The rest of the states lies in shells that aren't named, such as most elements' outer s, or in no orbital, as between the atoms.", "These states are calculated without spin–orbit coupling, which would split Po 6p, Se 4p and Sn 5p, and could mix or swap the make-up of the band edges.", "The remaining notes are on the crystal's structure and ground state.", "Nearly all the compounds of Po from which the hull is built are copies of like elements' compounds, so a missing competing phase is likelier than usual.", "The ground state's two gaps alone don't show whether spin–orbit coupling has inverted the bands.", "Without spin–orbit coupling, the gap in r²SCAN+rVV10 of a compound of Pb, Bi or Po can be far wider than the real one, as it is in PbTe and Bi₂Te₃.", "With spin–orbit coupling a gap in r²SCAN+rVV10 is usually too narrow, unless the bands are inverted, so it needn't be nearer the real one than the gap without."], "values": {"filled_shells": {"Sn 5s": {"electrons_per_atom": 1.8, "centre_eV": -6.35, "lower_mark_eV": -9.4, "upper_mark_eV": -1.4}, "Sn 5p": {"electrons_per_atom": 1.9, "centre_eV": null, "lower_mark_eV": null, "upper_mark_eV": -1.3}, "Po 6p": {"electrons_per_atom": 4.2, "centre_eV": -2.71, "lower_mark_eV": -6.5, "upper_mark_eV": -0.8}, "Se 4p": {"electrons_per_atom": 4.5, "centre_eV": -3.19, "lower_mark_eV": -6.5, "upper_mark_eV": -1.3}}, "shares_within_0.3_eV_of_the_valence_band_top_percent": {"Po 6p": 38, "Sn 5p": 25, "Sn 5s": 20, "Se 4p": 12, "the rest": 4}, "shares_within_0.3_eV_of_the_conduction_band_bottom_percent": {"Sn 5p": 62, "Se 4p": 12, "Sn 5s": 7, "Po 6p": 6, "the rest": 13}, "shares_of_the_highest_filled_state_percent": {"Po 6p": 34, "Sn 5s": 24, "Sn 5p": 23, "Se 4p": 14, "the rest": 6}, "shares_of_the_lowest_empty_state_percent": {"Sn 5p": 60, "Se 4p": 14, "Sn 5s": 7, "Po 6p": 5, "the rest": 15}}, "structure": {"cell": {"a": 4.763, "b": 4.213, "c": 11.677, "beta": 89.95}, "sites": [["Sn", "1a", 0, 0, 0], ["Sn", "1a", 0.2323, 0, 0.5254], ["Sn", "1b", 0.4198, 0.5, 0.2718], ["Sn", "1b", 0.7381, 0.5, 0.7837], ["Po", "1a", 0.8671, 0, 0.2576], ["Se", "1a", 0.361, 0, 0.7563], ["Se", "1b", 0.3706, 0.5, 0.0377], ["Se", "1b", 0.855, 0.5, 0.5541]], "relaxed_in": "r²SCAN+rVV10", "starting_structure": "a guess, made by putting other elements into another crystal's structure, with its cell estimated from like compounds, by learned potentials and a fit to DFT's volumes"}, "ground_state": {"method": "r²SCAN+rVV10", "program": "our DFT code", "energy_above_hull_meV_per_atom": 27, "magnetic_order": "none"}, "notes_on_the_results": {"notes": ["Part of Sn 5p lies far down, among the s bands, which pull its lower mark down to −11.7 eV, and can pull its centre too, which comes out at −3.88 eV, so neither is given as a value."]}, "run_times": {"this_property": ["Our DFT code, r²SCAN+rVV10 single point with density of states (8 atoms, 126 k-points, 780-point k-mesh for the density of states): 59 s on 16 vCPUs (Intel Xeon)."]}}